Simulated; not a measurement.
{"formula": "Cr3Fe2Si2", "space_group": "R3m", "property": "orbital make-up of the electronic states", "method": {"name": "r²SCAN, with Löwdin's projections of the states", "program": "our DFT code", "known_error": "In our tests on 61 crystals, our DFT code and VASP agreed within 0.05 eV on a centre and 1 point on a share nine times in ten, but another choice of orbitals often changes a share by 10 to 60% of itself, and typically moves a centre by 0.1 eV, or by 0.3 for an early metal's d and 0.7 for a metal's p."}, "notes": ["Our DFT code projects the states on free atoms' orbitals, made orthogonal by Löwdin's method, and our own script averages over energy, so counts and shares are approximate.", "A shell's centre is the mean energy of the middle 80% of its filled states, over all its element's atoms, and its marks are the means around their 10% and 90% points. Its count includes its share of the bonds, so a formally empty shell has one too.", "Energies are from the Fermi level, and states are counted down to −12 eV, or −17 for Cr 3d and Si 3p. A shell may have gaps between its marks, so its centre is a mean and needn't be a level. Weight in a distant band can pull a mark far out, and the centre too.", "Densities of states are of both spins, and are converged to about 5%, except beside narrow peaks and in dips. Those at the Fermi level are averaged over about 0.1 eV, so beside a steep edge they take in its tail.", "The rest of the states lies in shells that aren't named, such as most elements' outer s, or in no orbital, as between the atoms. Most metals' empty p shells aren't projected on, so their neighbours' counts and shares take in part of that weight.", "The remaining notes are on the crystal's structure and ground state.", "r²SCAN puts the magnetic metals Cr, Fe and Co too low in energy beside many of their compounds, so one that has been made can seem unstable, most of all where that element is among its competing phases.", "r²SCAN can give a metal moments that are too large, or that the real one lacks, and can choose the wrong order."], "values": {"filled_shells": {"Cr 3d": {"electrons_per_atom": 5.2, "centre_eV": -2.48, "lower_mark_eV": -4.9, "upper_mark_eV": -0.6}, "Fe 3d": {"electrons_per_atom": 7.0, "centre_eV": -2.08, "lower_mark_eV": -4.5, "upper_mark_eV": -0.6}, "Si 3p": {"electrons_per_atom": 2.9, "centre_eV": -4.78, "lower_mark_eV": -7.9, "upper_mark_eV": -2.0}}, "states_at_the_fermi_level_per_eV_per_atom": 0.61, "mean_states_per_eV_per_atom_in_ranges_from_the_fermi_level": {"−1.5 to 0 eV": 0.95, "−0.3 to 0 eV": 0.7, "0 to 0.3 eV": 0.35, "0 to 1.5 eV": 0.84}, "shares_at_the_fermi_level_percent": {"Cr 3d": 47, "Fe 3d": 45, "Si 3p": 3, "the rest": 5}, "states_at_the_fermi_level_per_eV_per_atom_of_its_element": {"Cr 3d": 0.66, "Fe 3d": 0.97, "Si 3p": 0.057}}, "structure": {"cell": {"a": 3.958, "c": 17.356}, "sites": [["Cr", "3a", 0, 0, 0], ["Cr", "3a", 0, 0, 0.2836], ["Cr", "3a", 0, 0, 0.5717], ["Fe", "3a", 0, 0, 0.1416], ["Fe", "3a", 0, 0, 0.718], ["Si", "3a", 0, 0, 0.4246], ["Si", "3a", 0, 0, 0.8555]], "relaxed_in": "r²SCAN", "starting_structure": "a calculated one from the Open Quantum Materials Database"}, "ground_state": {"method": "r²SCAN", "program": "our DFT code", "energy_above_hull_meV_per_atom": 134, "magnetic_order": "ferrimagnetic"}, "notes_on_the_results": {"notes": ["Within 1.5 eV of the Fermi level the density of states, per eV and atom and averaged over about 0.1 eV, is highest (1.75) at +1.25 eV. Within 1.5 eV of the Fermi level it is lowest (0.28) at +0.35 eV."]}, "run_times": {"this_property": ["Our DFT code, r²SCAN single point with density of states (7 atoms, 11×11×11 k-mesh, 20×20×20 k-mesh for the density of states, spin-polarised): 86 s on 16 vCPUs (AMD EPYC)."]}}